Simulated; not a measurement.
{"material": "amorphous SiO₂/largely crystalline HfO₂ with an oxide layer of 75% Mg and 25% W", "family": "dipole layers between amorphous silica and largely crystalline hafnia", "design": {"dopant": "Mg", "codopant": "W", "share": 25}, "added_cations_1e14_per_cm2": {"Mg": 5.44, "W": 1.81}, "method": "Learned potentials made this structure. NEP89 quenched the two films, and PET-MAD relaxed them, and then, with every mass set to 25 u, melted the middle of the stack at 5000 K, held it at 3200 K for 4.5 ps, cooled it to 1400 K in 9 ps and then to 100 K, and relaxed it. r²SCAN at 500 eV (PAW, Γ point, dipole correction) then relaxed it for up to 12 steps, towards 0.12 eV/Å. Atoms tagged 0 stayed where the potentials put them, and those tagged 2 moved as one body. The undoped stacks' and crystalline oxides' values were calculated beforehand in the DFT code, with the same PAW files. A threshold shift is the vacuum step of a blank, which is the same stack with a layer of HfO₂, less this stack's.", "check_against_measurements": "This method missed its check: for six elements, differences between mean shifts were 0.32 V off, where 0.25 was allowed and predicting no change gives 0.44. That supports a large change's direction, and not its size. The other quantities are unchecked. No measured shift was compared for W.", "limits": "There is no silicon channel, gate metal or fixed charge, and the layer was put at the interface by hand. The potentials have no explicit long-range electrostatics. PET-MAD's energies favour large dipoles more than r²SCAN's do, so it probably exaggerates differences between layers. The slab's free faces can set its gap. The melt's height is fixed by an assumed volume for each oxide, which the added thickness mostly repeats.", "note": "This is one small glass. Its step scatters from glass to glass by 0.6 to 1.2 V, depending on the layer, so only the mean of many is a prediction. A state's shares are as the DFT code divides it among the atoms, and another division would give other shares.", "zero_of_the_shifts": "The blank only adds HfO₂ to HfO₂, which should shift nothing, yet its vacuum step lies 0.26 ± 0.05 V from that of the stack with no layer, for an unknown cause. So the zero of these shifts is unsure by about that much, and those from the blank were mostly more negative than the measured ones. This layer's mean shift is negative from the blank and positive from the stack with no layer, so the calculation doesn't show which way it moves a threshold.", "threshold_shift_of_all_cells_V": {"mean": -0.252, "standard_error": 0.067, "cells": 127, "mean_from_the_stack_with_no_layer": 0.016}, "r2SCAN": {"vacuum_step_hafnia_less_silica_eV": -1.816, "slab_gap_eV": 2.785, "highest_filled_state_shares": {"O": 0.95, "Si": 0.03, "Hf": 0.0, "Mg": 0.02, "W": 0.0}, "lowest_empty_state_shares": {"O": 0.41, "Si": 0.0, "Hf": 0.07, "Mg": 0.0, "W": 0.51}, "threshold_shift_V": 0.114, "largest_force_left_eV_per_angstrom": 0.102, "dopants": {"Mg": {"effective_coordination_number": 4.53, "oxygen_bond_angstrom": 2.073, "share_of_its_oxygens_on_Si": 0.35, "share_of_its_oxygens_on_Hf": 0.77}, "W": {"effective_coordination_number": 4.36, "oxygen_bond_angstrom": 1.835, "share_of_its_oxygens_on_Si": 0.2, "share_of_its_oxygens_on_Hf": 0.6}}, "Si_O_Si_bridges": 41, "oxygens_on_one_Si": 14, "O_O_bonds": 0}, "structure_from_the_learned_potentials": {"cell_angstrom": [10.5, 10.5, 29.0], "elements": "O O O O O Si Si Si Si O Si Si O O O O O O O O Si Si O O Si Si O O O O Si O O Si Si O O Si O O Si Si Si Si O Si O O O O O O Si Si O O O Si O O O O O Si O O O O O Si O O Hf O Hf Hf Hf Hf O O O O O O O O O O O Hf O O O O O O O O O O O O O O Hf Hf Hf O O O O O Hf Hf Hf O O O O O Hf Hf Hf Hf Hf Hf O Hf O Hf Hf O O O O O Hf Hf O O Hf O O O Mg O O O W O Mg O Mg O O O Mg Mg Mg O O O W O", "tags": "01101001111001001110010101100011110000111111101110000111000000000011100122111121112121122122212112121221121221212121121212212222112211112122211211111111111111111111", "positions_angstrom": [[1.5, 6.109, 8.805], [7.923, 1.53, 12.246], [0.707, 10.381, 12.656], [9.453, 1.032, 5.478], [9.828, 8.076, 12.998], [4.208, 8.184, 6.483], [9.647, 2.476, 6.273], [8.97, 6.889, 13.696], [10.133, 9.568, 13.547], [3.662, 9.647, 11.013], [6.889, 4.107, 9.613], [3.072, 6.487, 8.672], [7.533, 4.379, 8.174], [9.092, 5.632, 12.69], [8.498, 3.562, 5.86], [2.8, 2.696, 7.797], [2.125, 1.419, 10.099], [9.41, 3.48, 11.07], [4.985, 5.102, 12.248], [9.347, 2.106, 7.836], [7.524, 4.675, 6.588], [9.051, 5.091, 11.151], [7.769, 8.031, 7.917], [3.156, 3.739, 10.902], [6.704, 9.218, 7.947], [0.246, 7.062, 9.2], [7.501, 7.382, 14.207], [3.265, 4.152, 5.713], [8.193, 6.123, 6.203], [9.105, 8.671, 5.677], [2.43, 2.419, 11.422], [3.142, 1.46, 12.548], [9.216, 0.853, 10.013], [6.331, 1.25, 12.556], [9.963, 10.041, 5.989], [0.976, 9.902, 5.47], [5.645, 8.907, 6.762], [2.952, 1.328, 8.662], [5.706, 0.733, 11.152], [1.136, 2.826, 12.289], [5.361, 4.185, 13.544], [4.288, 4.906, 10.793], [8.532, 2.111, 10.85], [3.445, 3.794, 15.89], [9.877, 6.061, 10.175], [2.338, 2.895, 6.24], [5.88, 0.033, 13.545], [5.315, 4.253, 9.736], [5.683, 2.678, 13.026], [3.351, 7.867, 7.836], [0.69, 3.065, 6.108], [9.98, 10.101, 7.612], [4.397, 5.188, 6.351], [4.91, 10.256, 10.143], [5.877, 9.188, 9.378], [2.093, 2.919, 15.509], [5.934, 4.643, 6.148], [2.359, 10.478, 6.085], [3.961, 5.355, 7.919], [3.424, 9.337, 5.663], [2.252, 0.192, 7.717], [2.692, 1.472, 5.49], [4.458, 0.77, 8.925], [8.807, 7.499, 6.81], [10.143, 7.243, 7.673], [4.354, 6.725, 5.736], [0.672, 8.402, 9.93], [7.504, 5.157, 10.678], [7.275, 2.58, 9.949], [9.003, 0.622, 8.393], [7.481, 0.161, 7.963], [3.691, 6.304, 10.205], [4.019, 4.969, 23.101], [5.169, 3.218, 23.526], [6.152, 10.148, 17.914], [7.821, 4.838, 19.292], [10.424, 6.586, 17.064], [7.283, 5.896, 15.847], [10.419, 3.228, 23.53], [1.771, 1.43, 17.835], [4.38, 0.824, 18.454], [0.825, 4.909, 17.836], [2.727, 3.226, 23.477], [9.617, 1.504, 17.211], [5.49, 4.969, 21.712], [7.673, 10.116, 16.293], [9.281, 3.296, 19.158], [5.489, 8.471, 21.71], [10.416, 10.227, 23.525], [8.17, 1.474, 19.435], [7.974, 10.225, 23.475], [8.016, 8.475, 21.518], [5.49, 1.472, 21.707], [9.515, 0.04, 19.432], [2.724, 10.222, 23.472], [1.918, 10.13, 19.808], [3.269, 4.818, 17.112], [2.768, 1.478, 21.518], [1.452, 3.178, 19.763], [2.767, 8.476, 21.513], [0.46, 9.198, 14.982], [5.166, 10.221, 23.522], [5.164, 6.719, 23.525], [6.358, 4.942, 17.785], [5.748, 7.044, 18.307], [1.355, 10.228, 22.0], [2.956, 1.641, 19.518], [8.018, 4.974, 21.52], [10.415, 6.724, 23.526], [2.458, 9.332, 17.159], [7.972, 6.728, 23.476], [5.884, 7.133, 16.291], [6.608, 3.222, 22.0], [3.561, 0.825, 16.539], [1.358, 3.228, 22.002], [10.319, 8.249, 18.028], [1.69, 7.038, 15.948], [8.019, 1.477, 21.519], [6.78, 3.225, 19.887], [7.976, 3.225, 23.477], [2.71, 4.99, 19.103], [4.017, 8.47, 23.098], [9.267, 8.474, 23.103], [0.368, 2.983, 18.019], [6.604, 6.721, 22.001], [9.27, 4.974, 23.104], [2.723, 6.726, 23.468], [4.022, 1.471, 23.101], [4.675, 8.77, 18.695], [1.481, 1.743, 13.904], [6.606, 10.223, 22.0], [0.239, 8.476, 21.713], [3.954, 3.371, 19.332], [6.924, 6.538, 19.903], [6.851, 10.395, 19.907], [4.022, 6.474, 19.261], [9.271, 1.477, 23.104], [2.88, 8.32, 19.443], [0.24, 1.48, 21.714], [2.768, 4.971, 21.516], [1.353, 6.725, 21.997], [3.332, 8.432, 14.145], [5.033, 10.118, 16.176], [0.238, 4.975, 21.711], [5.557, 3.046, 18.156], [7.594, 2.262, 15.231], [1.614, 6.751, 19.794], [4.024, 4.32, 14.481], [2.156, 8.685, 15.433], [4.473, 2.624, 16.444], [8.538, 8.825, 19.557], [9.456, 6.368, 15.214], [1.609, 9.774, 10.814], [10.227, 1.578, 14.724], [6.571, 4.726, 14.473], [8.683, 5.722, 17.579], [3.95, 10.16, 13.005], [6.69, 9.191, 14.787], [0.516, 10.128, 18.291], [2.583, 0.222, 14.861], [7.206, 8.438, 18.189], [6.92, 1.556, 17.883], [8.682, 1.03, 15.637], [8.746, 10.187, 14.109]]}, "structure_after_r2SCAN": {"cell_angstrom": [10.5, 10.5, 29.0], "elements": "O O O O O Si Si Si Si O Si Si O O O O O O O O Si Si O O Si Si O O O O Si O O Si Si O O Si O O Si Si Si Si O Si O O O O O O Si Si O O O Si O O O O O Si O O O O O Si O O Hf O Hf Hf Hf Hf O O O O O O O O O O O Hf O O O O O O O O O O O O O O Hf Hf Hf O O O O O Hf Hf Hf O O O O O Hf Hf Hf Hf Hf Hf O Hf O Hf Hf O O O O O Hf Hf O O Hf O O O Mg O O O W O Mg O Mg O O O Mg Mg Mg O O O W O", "tags": "01101001111001001110010101100011110000111111101110000111000000000011100122111121112121122122212112121221121221212121121212212222112211112122211211111111111111111111", "positions_angstrom": [[1.5, 6.109, 8.805], [8.065, 1.451, 12.197], [0.923, 10.262, 12.64], [9.453, 1.032, 5.478], [10.103, 7.914, 12.914], [4.208, 8.184, 6.483], [9.647, 2.476, 6.273], [9.27, 6.696, 13.59], [10.368, 9.398, 13.503], [3.692, 9.606, 10.943], [6.915, 4.036, 9.61], [3.072, 6.487, 8.672], [7.533, 4.379, 8.174], [9.352, 5.443, 12.592], [8.498, 3.562, 5.86], [2.8, 2.696, 7.797], [2.132, 1.405, 10.1], [9.557, 3.387, 10.926], [5.04, 5.026, 12.209], [9.347, 2.106, 7.836], [7.524, 4.675, 6.588], [9.15, 4.978, 11.057], [7.769, 8.031, 7.917], [3.141, 3.727, 10.906], [6.704, 9.218, 7.947], [0.243, 7.057, 9.182], [7.794, 7.138, 14.096], [3.265, 4.152, 5.713], [8.193, 6.123, 6.203], [9.105, 8.671, 5.677], [2.476, 2.377, 11.436], [3.279, 1.404, 12.48], [9.286, 0.78, 9.99], [6.483, 1.126, 12.456], [9.963, 10.041, 5.989], [0.976, 9.902, 5.47], [5.645, 8.907, 6.762], [2.952, 1.328, 8.662], [5.846, 0.589, 11.07], [1.217, 2.696, 12.399], [5.484, 4.014, 13.406], [4.303, 4.863, 10.769], [8.625, 2.052, 10.797], [3.753, 3.416, 15.804], [9.844, 6.022, 10.073], [2.338, 2.895, 6.24], [6.055, -0.086, 13.452], [5.338, 4.188, 9.728], [5.79, 2.543, 12.825], [3.351, 7.867, 7.836], [0.69, 3.065, 6.108], [9.98, 10.101, 7.612], [4.397, 5.188, 6.351], [4.932, 10.211, 10.086], [5.86, 9.114, 9.341], [2.238, 2.732, 15.625], [5.934, 4.643, 6.148], [2.359, 10.478, 6.085], [3.961, 5.355, 7.919], [3.424, 9.337, 5.663], [2.252, 0.192, 7.717], [2.692, 1.472, 5.49], [4.458, 0.77, 8.925], [8.807, 7.499, 6.81], [10.143, 7.243, 7.673], [4.354, 6.725, 5.736], [0.666, 8.38, 9.937], [7.564, 5.015, 10.724], [7.339, 2.512, 9.923], [9.003, 0.622, 8.393], [7.481, 0.161, 7.963], [3.712, 6.272, 10.198], [4.664, 4.421, 22.861], [5.814, 2.67, 23.286], [6.733, 9.552, 17.732], [8.405, 4.256, 19.033], [10.888, 6.086, 16.845], [7.66, 5.494, 15.651], [11.064, 2.68, 23.29], [2.39, 0.896, 17.609], [5.059, 0.402, 18.199], [1.34, 4.489, 17.674], [3.372, 2.678, 23.237], [10.175, 0.92, 17.236], [6.135, 4.421, 21.472], [8.174, 9.534, 16.151], [9.907, 2.813, 18.889], [6.134, 7.923, 21.47], [11.061, 9.679, 23.285], [8.886, 0.94, 19.176], [8.619, 9.677, 23.236], [8.661, 7.927, 21.278], [6.135, 0.924, 21.467], [10.148, -0.555, 19.36], [3.37, 9.674, 23.233], [2.528, 9.612, 19.574], [3.813, 4.457, 17.014], [3.414, 0.93, 21.278], [2.053, 2.65, 19.497], [3.412, 7.928, 21.273], [0.745, 8.993, 14.903], [5.811, 9.673, 23.283], [5.809, 6.171, 23.285], [6.882, 4.391, 17.59], [6.266, 6.472, 18.202], [2.0, 9.679, 21.76], [3.573, 1.139, 19.274], [8.663, 4.425, 21.28], [11.06, 6.176, 23.286], [2.956, 8.862, 16.851], [8.618, 6.18, 23.236], [6.236, 6.6, 16.221], [7.253, 2.674, 21.76], [4.139, 0.268, 16.311], [2.003, 2.68, 21.762], [10.873, 7.719, 17.872], [2.007, 6.626, 15.549], [8.664, 0.929, 21.279], [7.397, 2.613, 19.619], [8.621, 2.677, 23.237], [3.25, 4.489, 18.964], [4.662, 7.922, 22.858], [9.912, 7.926, 22.864], [1.019, 2.497, 17.682], [7.249, 6.173, 21.761], [9.916, 4.426, 22.864], [3.368, 6.178, 23.229], [4.667, 0.923, 22.861], [5.2, 8.261, 18.467], [1.676, 1.525, 13.921], [7.251, 9.675, 21.76], [0.884, 7.928, 21.474], [4.541, 2.868, 19.105], [7.55, 5.959, 19.698], [7.452, 9.941, 19.632], [4.583, 5.974, 19.209], [9.916, 0.928, 22.865], [3.428, 7.793, 19.231], [0.886, 0.932, 21.474], [3.413, 4.423, 21.276], [1.998, 6.177, 21.757], [3.536, 8.197, 13.822], [5.599, 9.57, 15.951], [0.884, 4.427, 21.472], [6.112, 2.489, 17.895], [7.861, 1.907, 15.156], [2.164, 6.236, 19.606], [4.157, 3.983, 14.36], [2.43, 8.308, 15.167], [4.78, 2.178, 16.186], [9.218, 8.215, 19.309], [9.795, 6.103, 15.049], [1.67, 9.74, 10.76], [10.477, 1.32, 14.847], [6.757, 4.469, 14.287], [9.18, 5.185, 17.323], [4.097, 10.068, 12.888], [7.061, 9.008, 14.513], [1.067, 9.664, 18.08], [2.966, 0.001, 14.689], [7.758, 7.854, 18.041], [7.662, 1.019, 17.494], [8.919, 0.699, 15.73], [8.974, 10.034, 13.999]]}, "run_times": ["melt and quench of 2 cells with the learned potential PET-MAD, 64 runs (164 atoms): 1,999 to 5,488 s each on 4 vCPUs (AMD EPYC, Intel Xeon).", "r²SCAN relaxation, 128 runs (164 atoms): 104 to 896 s each on 16 vCPUs (AMD EPYC, Intel Xeon).", "HSE06 single point, 4 runs (164 atoms): 408 to 715 s each on 16 vCPUs (AMD EPYC, Intel Xeon)."]}